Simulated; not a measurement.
{"title": "Cl* → Cl(g), at a surface As atom on GaAs(001)-β2(2×4)", "sort": "desorption of a radical", "process": "epitaxy on GaAs from the vapour, or its doping, pretreatment or contamination", "equation": "Cl* → Cl(g)", "surface": "GaAs(001)-β2(2×4): two As dimers on top and one in a trench. It is clean but for the reacting site. The site is the two atoms of one dimer (As and As), of which the first bears Cl and the second nothing. The step takes place at the first of those two atoms. That dimer is a top one. In the equation, * marks a group on the surface.", "series": [{"series": "desorption of a radical, as the reaction changes (crystal: GaAs; face: (001)-β2(2×4); cover of the other sites: none; other atom's group: nothing; at a surface As atom)", "what_changes": "the reaction", "here": "Cl* → Cl(g)"}, {"series": "desorption of a radical, as the face changes (reaction: Cl* → Cl(g); crystal: GaAs; cover of the other sites: none; other atom's group: nothing)", "what_changes": "the face", "here": "(001)-β2(2×4), at a surface As atom"}, {"series": "desorption of a radical, as the crystal changes (reaction: Cl* → Cl(g); face: (001)-β2(2×4); cover of the other sites: none; other atom's group: nothing; at a surface As atom)", "what_changes": "the crystal", "here": "GaAs"}, {"series": "desorption of a radical, as the site changes (reaction: Cl* → Cl(g); crystal: GaAs; face: (001)-β2(2×4); cover of the other sites: none; other atom's group: nothing)", "what_changes": "the site", "here": "at a surface As atom"}], "method": {"slab": "The slab has 7 atomic layers, and was built at the bulk's r²SCAN+rVV10 lattice constants. Its lowest two layers are held, as is the underside's ending of H on three dangling bonds in four. The top's reconstruction and cover were chosen, and weren't tested against others. For this record DFT relaxed all but the 56 held atoms of the slab's 125 (Ga₄₄As₅₆H₂₄Cl), in a periodic cell of 15.97 by 15.97 Å at 90° (2.55 nm²) that is 25 Å high.", "dft": "Plane-wave PAW DFT in our DFT code, with a cutoff of 510 eV (around which the plane waves fade out), the single k-point (0.25, 0.25), Gaussian smearing of 0.02 eV and a dipole correction. Each gas is one molecule in a box, at the same cutoff. Structures were converged on r²SCAN+rVV10's own forces, to 0.03 eV/Å unless a doubt says otherwise, by our optimiser, in which a learned potential only chooses the next point. Each energy is then a single point with a search for lower electronic states, magnetic ones included. The values in HSE06-D3(BJ), rev-vdW-DF2, RPBE and ωB97M-V are such single points on r²SCAN+rVV10's structures, and not those methods' own minima or saddles. RPBE has no dispersion term, so can put a state that dispersion binds, as it does a large adsorbed molecule, far too high.", "search": "Where a state's sites or forms were searched, that was done with the potential PET-MAD (PET-MAD-S 1.6, learned from r²SCAN without spin), with D3(BJ) added. DFT relaxed the lowest few, and its lowest is given, passing over any that were seen to have split or swapped atoms. A lower form may exist.", "warnings": "The optimiser's points go through the program's interface for dynamics, which can warn of a trajectory's energy whenever the search jumps to an unrelated structure. A real change of electronic state at a given structure shows against its single point, and is then listed as a doubt."}, "known_errors": ["Too few measurements were found to check this sort of step. Against the measured barrier to methyl's desorption from GaAs(001), whose face and coverage needn't be ours, r²SCAN+rVV10 was 0.37 eV too low (19% of its size). On the same structures the error was 0.26 eV (13%) in HSE06-D3(BJ), 0.36 eV (18%) in rev-vdW-DF2, 0.74 eV (38%) in RPBE.", "On our structures, mostly of non-metals, VASP's single points repeated 133 of r²SCAN+rVV10's barriers to 0.008 eV on average (1% of their mean size), and 159 reaction energies to 0.012 eV (1%). A finer k-mesh moved such values by under 0.01 eV on average (under 1%), and by 0.17 eV at most.", "Energies are electronic ones, extrapolated to no smearing, with no zero-point, thermal or entropy terms and no spin–orbit coupling. They hold for this slab and coverage, and the slab's size wasn't varied for this case."], "values": [{"quantity": "desorption energy", "definition": "The energy that it takes to break the As–Cl bond and carry the radical to the gas, with the surface relaxed before and after. No path between the two was calculated.", "eV": {"r²SCAN+rVV10": 1.89, "HSE06-D3(BJ)": 1.88, "rev-vdW-DF2": 1.93, "RPBE": 1.59}, "agreement": "The slab's 3 methods with dispersion agree on the sign, and span 0.05 eV, or 3% of r²SCAN+rVV10's value. RPBE, without dispersion, has the same sign as r²SCAN+rVV10."}], "states": {"about": "All of these are r²SCAN+rVV10's, unless a key names another method. An atom's number is its place in the cell, and a bonded neighbour is any atom within about 1.3 times the sum of the covalent radii, which at a saddle can be a mere contact. Bader's charges are left out where their basins were doubtful, and on a slab with covalent bonds between like atoms, where their signs can mislead. Löwdin's are on another scale, and are too positive by the electrons that their orbitals miss, as their mean shows. Atoms' moments are Hirshfeld's. A slab's gap and edges are those of the whole thin slab at its k-points, surface states and underside included, so they aren't the material's own. Those points omit Γ, so they can overstate even the slab's gap, and serve only to compare states. The dipole is the whole cell's, and is positive where its positive end is on top.", "each": [{"state": "the surface before", "formula": "Ga₄₄As₅₆H₂₄Cl", "forms_relaxed_by_dft": 2, "bonded_neighbours_Å": {"As4": "Cl125 2.19, As6 2.49, Ga13 2.52, Ga14 2.54", "Cl125": "As4 2.19"}, "loewdin_charges_e": {"As4": 0.39, "Cl125": -0.22, "mean of all atoms": 0.03}, "moments_muB": {"cell": 1.0, "Ga14": 0.48}, "gap_eV": {"r²SCAN+rVV10": 0.85, "HSE06-D3(BJ)": 1.14}, "band_edges_from_the_vacuum_eV": {"r²SCAN+rVV10": {"highest_filled": -5.14, "lowest_empty": -4.29}, "HSE06-D3(BJ)": {"highest_filled": -5.25, "lowest_empty": -4.11}}, "dipole_e_Å": -0.88, "positions_Å": "As4 8.03 6.87 15.17; As6 8.02 9.32 15.59; Ga13 5.90 6.17 14.02; Ga14 10.22 6.10 14.14; Cl125 7.91 6.10 17.22"}, {"state": "the surface after", "formula": "Ga₄₄As₅₆H₂₄", "forms_relaxed_by_dft": 2, "bonded_neighbours_Å": {"As4": "Ga14 2.39, Ga13 2.52, As6 2.51"}, "loewdin_charges_e": {"As4": -0.03, "mean of all atoms": 0.03}, "gap_eV": {"r²SCAN+rVV10": 1.57, "HSE06-D3(BJ)": 2.01}, "band_edges_from_the_vacuum_eV": {"r²SCAN+rVV10": {"highest_filled": -5.35, "lowest_empty": -3.77}, "HSE06-D3(BJ)": {"highest_filled": -5.56, "lowest_empty": -3.55}}, "dipole_e_Å": -0.84, "positions_Å": "As4 8.02 6.72 15.61; As6 8.01 9.23 15.62; Ga13 6.07 6.19 14.10; Ga14 9.47 6.13 13.81"}, {"state": "Cl in the gas", "formula": "Cl", "bonded_neighbours_Å": {"Cl1": "none"}, "loewdin_charges_e": {"Cl1": 0.01, "mean of all atoms": 0.01}, "moments_muB": {"molecule": 1.0, "Cl1": 1.0}}]}, "run_times": ["relaxations with the learned potential PET-MAD and D3(BJ), 2 runs (124 to 125 atoms): 31 to 51 s each on 8 vCPUs (AMD EPYC).", "a run of our DFT code that needed more memory (125 atoms): 735 s on 16 vCPUs (AMD EPYC).", "r²SCAN+rVV10 relaxation in our DFT code, with the learned potential PET-MAD choosing the steps (125 atoms): 797 s on 32 vCPUs (AMD EPYC 9755).", "r²SCAN+rVV10 single point in our DFT code, with a search for lower electronic states, 4 runs (124 to 125 atoms): 188 to 1,115 s each on 16 vCPUs (AMD EPYC, Intel Xeon).", "r²SCAN+rVV10 relaxation in our DFT code, with the learned potential PET-MAD choosing the steps, 3 runs (124 to 125 atoms): 70 to 2,274 s each on 16 vCPUs (AMD EPYC).", "rev-vdW-DF2 single point in our DFT code, with a search for lower electronic states, 2 runs (124 to 125 atoms): 120 to 517 s each on 16 vCPUs (AMD EPYC, Intel Xeon).", "RPBE single point in our DFT code, with a search for lower electronic states, 2 runs (124 to 125 atoms): 113 to 389 s each on 16 vCPUs (AMD EPYC, Intel Xeon).", "HSE06-D3(BJ) single point in our DFT code, with a search for lower electronic states (125 atoms): 1,055 s on 32 vCPUs (Intel Xeon).", "HSE06-D3(BJ) single point in our DFT code, with a search for lower electronic states (124 atoms): 36 s on one H200.", "ωB97M-V single point in our DFT code, with a search for lower electronic states (124 atoms): 102 s on one H100.", "r²SCAN+rVV10 relaxation of a molecule in our DFT code, with the learned potential PET-MAD choosing the steps (1 atoms): 79 s on 8 vCPUs (AMD EPYC).", "r²SCAN+rVV10 single point of a molecule in our DFT code, with a search for lower electronic states (1 atoms): 112 s on 8 vCPUs (AMD EPYC).", "rev-vdW-DF2 single point of a molecule in our DFT code, with a search for lower electronic states (1 atoms): 89 s on 8 vCPUs (AMD EPYC).", "RPBE single point of a molecule in our DFT code, with a search for lower electronic states (1 atoms): 29 s on 8 vCPUs (AMD EPYC).", "HSE06-D3(BJ) single point of a molecule in our DFT code, with a search for lower electronic states (1 atoms): 28 s on 8 vCPUs (AMD EPYC).", "ωB97M-V single point of a molecule in our DFT code, with a search for lower electronic states (1 atoms): 81 s on 8 vCPUs (AMD EPYC)."]}